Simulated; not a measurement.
{"formula": "Sr4Al6O12Te", "space_group": "I-43m", "property": "phonon spectrum", "method": {"name": "harmonic phonons by finite displacements in r²SCAN", "program": "The DFT code for the forces and phonopy 4.13 for the interpolation, with our own scripts for the force constants and sums", "known_error": "In our tests of r²SCAN on insulators without moments, the highest optical frequency at Γ, without any longitudinal shift, was typically 1.3% from the measured one (91 crystals) and the entropy at 298 K 1.2% (62), with nine in ten within about 6 and 4%, but one soft polar mode was 30% too low."}, "notes": ["The force constants are from frozen waves at 3 distinct wavevectors, on a superlattice that is at least 16 Å across.", "The LO–TO splitting is from Born charges and ε∞ found by perturbation theory with r²SCAN.", "The sums over the modes are given whether or not the crystal survives to each temperature, and leave out anharmonicity and thermal expansion.", "An instability between the calculated wavevectors could be missed, as could a weak one to a uniform strain.", "The Debye temperature is that of a Debye spectrum with the same mean frequency, and can lie far from the usual one, which rests on the sound waves.", "The dispersion's lines are in the reciprocal axes of the conventional cell, and run from Γ up to the wave that doubles the primitive cell. A point with * is interpolated, which is least sure for the lowest branches, and can make a real mode imaginary. At ζ = 0 the longitudinal modes have their shift for that direction.", "The values leave out spin–orbit coupling.", "The remaining notes are on the crystal's structure and ground state.", "The gap in r²SCAN is typically 20 to 30% too narrow, by our tests.", "With spin–orbit coupling a gap in r²SCAN is usually too narrow, so it needn't be nearer the real one than the gap without."], "values": {"has_imaginary_modes": false, "highest_frequency_cm-1": 964, "optical_frequencies_at_gamma_cm-1": [70, 70, 70, 71, 71, 71, 73, 92, 92, 92, 107, 107, 107, 121, 121, 173, 173, 173, 185, 185, 185, 186, 190, 243, 243, 243, 288, 288, 288, 305, 305, 385, 385, 385, 386, 386, 386, 396, 396, 396, 400, 433, 433, 495, 495, 514, 514, 514, 621, 621, 621, 679, 679, 679, 837, 877, 877, 877, 909, 909, 909, 928, 928, 954, 954, 954], "frequencies_at_zone_boundary_cm-1": {"N": [21, 47, 57, 61, 68, 86, 90, 90, 93, 102, 107, 109, 111, 112, 118, 123, 124, 144, 147, 154, 167, 191, 198, 203, 221, 225, 228, 248, 266, 274, 288, 293, 307, 312, 322, 337, 355, 365, 374, 377, 402, 412, 415, 417, 438, 444, 461, 481, 546, 566, 585, 599, 604, 612, 658, 680, 693, 854, 860, 876, 908, 909, 909, 918, 937, 940, 947, 959, 960], "H": [38, 38, 38, 86, 86, 86, 107, 107, 107, 110, 110, 110, 128, 128, 130, 142, 142, 142, 159, 159, 159, 210, 210, 210, 231, 231, 253, 253, 253, 269, 269, 269, 331, 331, 331, 334, 334, 345, 345, 345, 371, 408, 408, 418, 418, 418, 467, 572, 572, 572, 575, 601, 601, 601, 666, 666, 666, 875, 875, 875, 908, 909, 909, 909, 921, 921, 964, 964, 964]}, "dispersion_cm-1": {"(ζ, 0, 0)": {"ζ = 0": [0, 0, 0, 70, 70, 71, 71, 71, 73, 76, 92, 92, 100, 107, 107, 118, 121, 121, 173, 173, 173, 185, 185, 186, 190, 201, 243, 243, 243, 288, 288, 288, 305, 305, 385, 385, 386, 386, 386, 396, 396, 396, 400, 431, 433, 433, 495, 495, 514, 514, 514, 621, 621, 634, 679, 679, 684, 837, 877, 877, 909, 909, 909, 928, 928, 937, 954, 954, 954], "ζ = 1/2*": [43, 44, 44, 76, 76, 90, 90, 90, 94, 97, 110, 110, 113, 116, 116, 119, 124, 138, 152, 164, 164, 176, 196, 196, 213, 229, 239, 239, 258, 288, 289, 290, 290, 314, 345, 345, 366, 370, 370, 386, 394, 408, 412, 412, 421, 427, 454, 532, 544, 544, 574, 611, 611, 615, 674, 674, 676, 850, 876, 876, 908, 908, 909, 918, 918, 944, 956, 959, 959], "ζ = 1": [38, 38, 38, 86, 86, 86, 107, 107, 107, 110, 110, 110, 128, 128, 130, 142, 142, 142, 159, 159, 159, 210, 210, 210, 231, 231, 253, 253, 253, 269, 269, 269, 331, 331, 331, 334, 334, 345, 345, 345, 371, 408, 408, 418, 418, 418, 467, 572, 572, 572, 575, 601, 601, 601, 666, 666, 666, 875, 875, 875, 908, 909, 909, 909, 921, 921, 964, 964, 964]}, "(ζ, ζ, 0)": {"ζ = 0": [0, 0, 0, 70, 70, 71, 71, 71, 73, 76, 92, 92, 100, 107, 107, 118, 121, 121, 173, 173, 173, 185, 185, 186, 190, 201, 243, 243, 243, 288, 288, 288, 305, 305, 385, 385, 386, 386, 386, 396, 396, 396, 400, 431, 433, 433, 495, 495, 514, 514, 514, 621, 621, 634, 679, 679, 684, 837, 877, 877, 909, 909, 909, 928, 928, 937, 954, 954, 954], "ζ = 1/4*": [32, 34, 48, 67, 67, 74, 79, 84, 91, 92, 98, 104, 107, 108, 114, 119, 120, 130, 152, 164, 168, 178, 191, 193, 209, 223, 236, 239, 258, 278, 282, 297, 305, 306, 350, 365, 371, 377, 382, 382, 401, 407, 411, 423, 436, 440, 467, 484, 530, 541, 555, 613, 616, 624, 669, 679, 689, 843, 871, 876, 908, 908, 909, 922, 932, 940, 952, 957, 957], "ζ = 1/2": [21, 47, 57, 61, 68, 86, 90, 90, 93, 102, 107, 109, 111, 112, 118, 123, 124, 144, 147, 154, 167, 191, 198, 203, 221, 225, 228, 248, 266, 274, 288, 293, 307, 312, 322, 337, 355, 365, 374, 377, 402, 412, 415, 417, 438, 444, 461, 481, 546, 566, 585, 599, 604, 612, 658, 680, 693, 854, 860, 876, 908, 909, 909, 918, 937, 940, 947, 959, 960]}, "(ζ, ζ, ζ)": {"ζ = 0": [0, 0, 0, 70, 70, 71, 71, 71, 73, 76, 92, 92, 100, 107, 107, 118, 121, 121, 173, 173, 173, 185, 185, 186, 190, 201, 243, 243, 243, 288, 288, 288, 305, 305, 385, 385, 386, 386, 386, 396, 396, 396, 400, 431, 433, 433, 495, 495, 514, 514, 514, 621, 621, 634, 679, 679, 684, 837, 877, 877, 909, 909, 909, 928, 928, 937, 954, 954, 954], "ζ = 1/2*": [47, 47, 47, 65, 65, 97, 97, 97, 99, 102, 102, 102, 124, 124, 124, 126, 126, 141, 143, 143, 143, 197, 197, 197, 213, 213, 242, 242, 242, 295, 295, 295, 316, 341, 341, 341, 343, 343, 343, 359, 419, 419, 424, 424, 424, 460, 460, 460, 565, 565, 565, 608, 608, 608, 657, 657, 719, 860, 860, 860, 906, 911, 911, 938, 938, 938, 951, 951, 951], "ζ = 1": [38, 38, 38, 86, 86, 86, 107, 107, 107, 110, 110, 110, 128, 128, 130, 142, 142, 142, 159, 159, 159, 210, 210, 210, 231, 231, 253, 253, 253, 269, 269, 269, 331, 331, 331, 334, 334, 345, 345, 345, 371, 408, 408, 418, 418, 418, 467, 572, 572, 572, 575, 601, 601, 601, 666, 666, 666, 875, 875, 875, 908, 909, 909, 909, 921, 921, 964, 964, 964]}}, "density_of_states": {"bin_width_cm-1": 50, "percent_of_modes": [4, 10, 14, 7, 7, 6, 6, 6, 8, 2, 2, 3, 4, 4, 0, 0, 0, 4, 9, 4]}, "mean_frequency_cm-1": 399, "mean_frequency_by_element_cm-1": {"Sr": 119, "Al": 503, "O": 468, "Te": 68}, "debye_temperature_of_the_mean_frequency_K": 765, "widest_gap_cm-1": 118, "branch_groups": [{"branches": 54, "range_cm-1": [0, 634], "kinetic_energy_percent": {"O": 48, "Al": 24, "Sr": 22}}, {"branches": 3, "range_cm-1": [657, 719], "kinetic_energy_percent": {"Al": 78, "O": 22}}, {"branches": 3, "range_cm-1": [837, 877], "kinetic_energy_percent": {"O": 76, "Al": 24}}, {"branches": 9, "range_cm-1": [906, 964], "kinetic_energy_percent": {"O": 79, "Al": 21}}], "zero_point_energy_meV_per_atom": 74.2, "vibrational_free_energy_meV_per_atom": {"50 K": 74, "100 K": 71, "200 K": 60, "298 K": 42, "600 K": -49, "1000 K": -223}, "vibrational_entropy_J_per_K_mol_atoms": {"50 K": 2.4, "100 K": 6.8, "200 K": 14.8, "298 K": 21.3, "600 K": 35.6, "1000 K": 47.5}, "isochoric_heat_capacity_J_per_K_mol_atoms": {"50 K": 4.2, "100 K": 8.7, "200 K": 14.5, "298 K": 18.0, "600 K": 22.5, "1000 K": 24.0}, "isochoric_specific_heat_at_298_K_J_per_g_K": 0.498, "mean_on_site_force_constant_N_per_m": {"Sr": 95, "Al": 496, "O": 288, "Te": 43}, "rms_displacement_along_one_axis_at_298_K_Å": {"Sr": 0.109, "Al": 0.074, "O": 0.107, "Te": 0.148}, "rms_displacement_along_one_axis_at_0_K_Å": {"Sr": 0.045, "Al": 0.043, "O": 0.061, "Te": 0.049}}, "structure": {"cell": {"a": 9.393}, "sites": [["Sr", "8c", 0.2075, 0.2075, 0.2075], ["Al", "12d", 0.25, 0.5, 0], ["O", "24g", 0.1564, 0.1564, 0.4653], ["Te", "2a", 0, 0, 0]], "relaxed_in": "r²SCAN", "starting_structure": "a calculated one from the Materials Project"}, "ground_state": {"method": "r²SCAN", "program": "dft", "energy_above_hull_meV_per_atom": 0, "magnetic_order": "none"}, "notes_on_the_results": {"notes": ["The optical frequencies at Γ are without the shift of the longitudinal modes, which takes none above the highest.", "The zone's boundary is listed only where a wave doubles the cell. The softest mode there has 43% of its kinetic energy on Te, 43% on Sr and 10% on O. Te moves furthest."]}, "run_times": {"this_property": ["r²SCAN single point (23 atoms, 32 k-points): 23 s on 4 vCPUs (AMD EPYC).", "r²SCAN single point, 32 runs: from 11 s (23 atoms, 32 k-points) to 29 s (46 atoms, 16 k-points) on 16 vCPUs (AMD EPYC), summing to 12 min.", "r²SCAN DFPT permittivity and Born charges with their ground state (23 atoms, 3×3×3 k-mesh, further k-points of its own for the field's response): 15 s on 16 vCPUs (AMD EPYC).", "phonopy, phonon spectrum and thermal properties from given force constants (23 atoms): 3 s on 4 vCPUs (AMD EPYC).", "phonopy, phonon density of states from given force constants (23 atoms): 2 s on 4 vCPUs (AMD EPYC).", "phonopy, phonon dispersion from given force constants (23 atoms): 2 s on 4 vCPUs (AMD EPYC).", "Together these used 3.2 vCPU-hours."]}}